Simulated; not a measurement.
{"property": "binding of a point defect to a dislocation", "host": "AlP", "host_structure": "zinc-blende", "dislocation": "30° Shockley partial", "burgers_vector": "1/6⟨112⟩, 2.24 Å long", "line": "⟨110⟩", "glide_plane": "{111}", "core": "Al core", "form": "glide set, with its core atoms paired along the line", "defect": "Ge in place of Al", "series": ["Substitutes for Al, and its vacancy, at the 30° Shockley partial (Al core) in AlP, by defect", "Ge in place of Al at the dislocations of AlP, by dislocation"], "definition": "The defect's energy in the perfect crystal less that at its best place found at the core, each over the same cell without it, so that a positive value means attraction. The defect is defined by the atoms added and removed, and may take any shape. The main value has the Fermi level 55% of the way up each method's own gap, which is about as near to the middle as the clean cores stay neutral in HSE06, and on each side the charge that HSE06 makes stable there, among those found. The cores' own bands keep their filling.", "cell": "A periodic cell of 576 atoms, 15.5 Å long along the line, has two straight dislocations of opposite sign, joined by a ribbon of intrinsic stacking fault. Each lies 19 Å from the nearest other, and the cell was strained to cancel its mean stress, except along the line. The two cores are chemically unlike, and can carry opposite charges, which shifts each one's electrostatic potential. One dislocation takes the defect.", "method": "Plane-wave PAW DFT in our DFT code, at 0 K, with no vibrations or spin–orbit coupling. Every run has a cutoff of 330 eV (the middle of its fade, and below the program's default for many elements) and Gaussian smearing of 0.01 eV. r²SCAN relaxed the structures, at its own lattice. The values in HSE06 and a dielectric-dependent r²SCAN hybrid (13.6% exact exchange, which is 1/ε∞ in r²SCAN) are single points on those. Each supercell's energy follows our DFT code's search for lower electronic states, magnetic ones included. The reference is a perfect supercell of 576 atoms with the same length along the line. Forces are under 0.02 eV/Å, at the k-point (¼, ¼, ¼). Charged cells have Kumagai and Oba's correction, with r²SCAN's static permittivity (a mean of 9.5), and the two cells are aligned by the potential at the atoms farthest from the cores. A charge counts only where our own test finds its carriers bound to the defect, and not spread through the cell or along a core. A carrier that only a hybrid's own relaxation would trap is missed.", "search": "At the core the learned potential PET-MAD made 62 relaxations, from unlike sites and from random leaps. At each charge of the main search another learned potential relaxed 42 starts. DFT relaxed 17 structures: the lowest of those and some sites picked for their strain or bonding, and at other charges its own lowest and some with a bond opened. The perfect crystal was searched likewise, with 6 in DFT.", "known_errors": "This kind of calculation missed its small check against measurements. In Si, r²SCAN binds neutral O 44% and neutral B 90% more strongly than measured, and neutral Au 53% more weakly, though measurements average over sites. A weaker check of sites, mostly against images of nitride alloys, passed with 9 of 10: in eight cases in GaN, AlN and diamond (four from one experiment) r²SCAN puts the solute on the observed side of the core, as its size alone would, and in GaN it picks the dislocation that gathers more Al, but not the one that gathers more Mg. Binding energies in other hosts, and the charge levels, are unchecked. In 15 repeats, a cell with 1.8 times the atoms changed r²SCAN's binding by 0.025 eV (3%) on average, and by up to 0.08 eV (20%) for a charged dopant in GaAs. In 5, a longer line changed it by 0.016 eV (1%) on average. In 29 random cases, two searches from different seeds, one twice as wide and neither with exchanges of atoms, gave main values within 0.05 eV in 25. For a vacancy and an interstitial in SiC they differed by 0.6 and 0.7 eV (19 and 66%). In 6 cases the energy at some charge differed by over 0.1 eV, so the other charges and the levels are less sure. On 67 bindings in 14 semiconductors, r²SCAN in VASP differed by 0.024 eV (2%) on average, and at most by 0.18 eV (43%), for Cu in InP. That leaves out five in which VASP ended in another spin state, and those in which it gave no value. In 58 tests of r²SCAN, PBEsol and RPBE on small cells, these settings gave forces within 0.5% of those at 600 eV with the default cores.", "doubts": ["A charged defect's binding here includes the electrostatic potential of a charged line, which depends on the distance to the other core, and in a real crystal on its screening.", "Some of these results are doubtful; see the notes after them."], "charge": {"at_the_core": 1, "in_the_perfect_crystal": 1}, "binding_energy_eV": {"r²SCAN": 1.37, "HSE06": 1.32, "dielectric-dependent r²SCAN hybrid": 1.4}, "agreement": "All find attraction. They span 0.08 eV, or 6% of their mean size.", "by_charge": {"+3": {"r²SCAN at the core": "3 P + 1 Al at 2.33–2.59 Å, 0.0 μB, but not stable while the clean core is neutral, so the core itself may hold these carriers", "r²SCAN in the perfect crystal": "not calculated"}, "+2": {"r²SCAN at the core": "3 P + 1 Al at 2.33–2.59 Å, 1.0 μB, but not stable while the clean core is neutral, so the core itself may hold these carriers", "r²SCAN in the perfect crystal": "not calculated"}, "+1": {"r²SCAN at the core": "3 P + 1 Al at 2.34–2.59 Å, 0.0 μB", "r²SCAN in the perfect crystal": "4 P at 2.36 Å, 0.0 μB", "binding_eV": {"r²SCAN": 1.37, "HSE06": 1.32}}, "0": {"r²SCAN at the core": "changes the other dislocation's bonds, probably by passing carriers to it", "r²SCAN in the perfect crystal": "4 P at 2.42–2.43 Å, 1.0 μB"}, "−1": {"r²SCAN at the core": "changes the other dislocation's bonds, probably by passing carriers to it", "r²SCAN in the perfect crystal": "3 P + 3 Al at 2.37–2.93 Å, 0.0 μB, and metastable, as freeing carriers to a band gains 0.41 eV"}}, "charge_levels": {"about": "Transitions between the charges that count, in eV above the perfect crystal's valence edge, so with no shallow, hydrogen-like ones. HSE06 has only the charges that r²SCAN makes stable, or nearly so, in or near its gap, at the core or in the crystal. The core's are given only within the window in which the clean core stays neutral, as judged by the clean array's bands and by opening a bond to trap two carriers. Here it's narrowed by a deeper trap, which separate runs found by relaxing a guest's charged form without the guest.", "r²SCAN": {"crystal's_gap": 1.92, "in_the_perfect_crystal": "none found", "window": [1.04, 1.85], "at_the_core": "none found", "binding_eV_with_the_Fermi_level_at_the_window's_ends": [1.37, 1.37]}, "HSE06": {"crystal's_gap": 2.28, "in_the_perfect_crystal": "none found", "window": [1.26, 2.28], "at_the_core": "none found", "binding_eV_with_the_Fermi_level_at_the_window's_ends": [1.32, 1.32]}}, "by_place": {"about": "r²SCAN's binding at each unlike place that it relaxed, with the charge +1 there and in the perfect crystal.", "columns": ["x from the core's middle (Å)", "y", "the clean site's volume (% over the crystal's)", "nearest atoms", "binding (eV)"], "rows": [[0.1, 0.6, 3.0, "3 P + 1 Al at 2.34–2.59 Å", 1.37], [0.1, 0.6, 4.0, "3 P + 1 Al at 2.33–2.58 Å", 1.36], [0.1, 0.6, 3.0, "3 P + 1 Al at 2.33–2.58 Å", 1.35], [-1.0, 3.6, -4.9, "4 P at 2.32–2.35 Å", 0.41], [-9.5, -9.2, 0.1, "4 P at 2.35–2.36 Å", 0.02, "between the dislocations"], [1.8, -2.8, 4.5, "4 P at 2.37–2.41 Å", 0.01]]}, "structures_in_r²SCAN": {"about": "Of the main states. Atoms are given in Å from the guest, with z along the line, and at the core y normal to {111}. The crystal's nearest neighbours are 2.37 Å apart. A Löwdin charge depends on its basis, and suits only a comparison of the two places.", "clean_core": {"period_ang": 7.75, "in_7.75_ang_of_line": {"rings_of_3_4_5_or_7_atoms": {"5": 3}, "atoms_without_their_four_usual_neighbours": {"Al bonded to 1 Al and 3 P": 2}}, "shortest_and_longest_bonds_ang": {"Al–P": [2.32, 2.46], "Al–Al": [2.59, 2.59]}, "least_and_greatest_bond_angle_deg": [87, 127]}, "at_the_core": {"ang_from_the_core's_middle": 0.6, "side": "the extra half-plane's (compressed)", "clean_site's_Voronoi_volume_percent_over_the_crystal's": 3.0, "clean_site's_neighbours": {"Al": 1, "P": 3}, "electron's_potential_energy_at_the_clean_site_over_the_far_atoms'_eV": 0.91, "nearest_atoms": "3 P + 1 Al at 2.34–2.59 Å", "ang_off_its_site": 0.11, "host_atoms_that_moved_over_0.3_bonds": 0, "Lowdin_charge_e": 0.14, "moment_added_to_the_cell_muB": 0.0, "charge_correction_eV": 0.08, "atoms": ["Ge 0.00 0.00 0.00", "P 2.04 -1.06 0.41", "P 0.03 2.22 0.76", "P -1.90 -1.00 1.05", "Al -0.06 -0.01 -2.58", "Al -3.19 -0.27 -0.86", "Al -1.10 3.05 -1.13", "Al 3.17 -0.28 -1.56", "P -2.10 -1.08 -2.80", "Al 2.26 2.96 0.61", "P -0.01 2.27 -3.07", "Al 1.75 -3.42 -0.01", "Al 3.09 -0.22 2.40", "P -3.26 2.11 -0.98", "Al -1.71 -3.37 1.44", "P 1.90 -1.03 -3.46", "P 3.30 2.10 -1.35", "Al -1.10 2.95 2.74", "P -0.53 -4.13 -0.44"]}, "in_the_perfect_crystal": {"nearest_atoms": "4 P at 2.36 Å", "ang_off_its_site": 0.0, "host_atoms_that_moved_over_0.3_bonds": 0, "Lowdin_charge_e": 0.35, "moment_added_to_the_cell_muB": 0.0, "charge_correction_eV": 0.08, "atoms": ["Ge 0.00 0.00 0.00", "P -2.22 -0.79 0.00", "P 0.00 2.36 0.00", "P 1.11 -0.79 1.92", "P 1.11 -0.79 -1.92", "Al -1.13 3.16 -1.96", "Al -3.36 0.02 1.96", "Al 1.11 -3.19 1.92", "Al -3.36 0.02 -1.96", "Al 3.38 0.02 -1.92", "Al -1.13 3.16 1.96", "Al 1.11 -3.19 -1.92", "Al 3.38 0.02 1.92", "Al -2.22 -3.19 0.00", "Al 2.27 3.16 0.00", "Al -0.02 0.02 3.89", "Al -0.02 0.02 -3.89"]}}, "notes_on_the_results": {"doubts": ["In HSE06 the clean cell would itself take up charge at that Fermi level, so the neutral line isn't the true reference there."]}, "run_times": ["r²SCAN relaxation of the host alone in the dipole's cell, with a search for lower electronic states, in our DFT code (576 atoms): 26 s on one H100.", "a search of a defect's sites and shapes, with the learned potential PET-MAD, 2 runs (576 atoms): 269 to 293 s each on 16 vCPUs (AMD EPYC 9755).", "r²SCAN relaxation of the defect in the dipole's cell, with a search for lower electronic states, in our DFT code, 17 runs (576 atoms): 26 to 65 s each on one H100.", "relaxations with a learned potential, and not DFT, 8 runs (576 atoms): 4 to 8 s each on one shared H100.", "r²SCAN relaxation of the host after the guest has left, in the dipole's cell, with a search for lower electronic states, in our DFT code (576 atoms): 35 s on one H100.", "HSE06 single point of the defect in the dipole's cell, with a search for lower electronic states, in our DFT code, 3 runs (576 atoms): 45 to 48 s each on one H100.", "HSE06 single point of the host alone in the dipole's cell, with a search for lower electronic states, in our DFT code (576 atoms): 45 s on one H100.", "r²SCAN relaxation of carriers that the clean core traps, in the dipole's cell, with a search for lower electronic states, in our DFT code, 2 runs (576 atoms): 24 to 43 s each on one H100.", "HSE06 single point of carriers that the clean core traps, in the dipole's cell, with a search for lower electronic states, in our DFT code (576 atoms): 45 s on one H100.", "dielectric-dependent r²SCAN hybrid single point of the defect in the dipole's cell, with a search for lower electronic states, in our DFT code (576 atoms): 66 s on one H100.", "dielectric-dependent r²SCAN hybrid single point of the host alone in the dipole's cell, with a search for lower electronic states, in our DFT code (576 atoms): 65 s on one H100.", "r²SCAN relaxation of the host alone in the perfect supercell, with a search for lower electronic states, in our DFT code (576 atoms): 24 s on one H100.", "r²SCAN relaxation of the defect in the perfect supercell, with a search for lower electronic states, in our DFT code, 6 runs (576 atoms): 26 to 84 s each on one H100.", "HSE06 single point of the defect in the perfect supercell, with a search for lower electronic states, in our DFT code, 2 runs (576 atoms): 47 to 54 s each on one H100.", "HSE06 single point of the host alone in the perfect supercell, with a search for lower electronic states, in our DFT code (576 atoms): 44 s on one H100.", "dielectric-dependent r²SCAN hybrid single point of the defect in the perfect supercell, with a search for lower electronic states, in our DFT code (576 atoms): 67 s on one H100.", "dielectric-dependent r²SCAN hybrid single point of the host alone in the perfect supercell, with a search for lower electronic states, in our DFT code (576 atoms): 68 s on one H100."]}